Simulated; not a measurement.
{"property": "capture of carriers at a defect's level", "host": "α-Al₂O₃", "formula": "Al2O3", "space_group": "R-3c", "defect": "W on a site of Al", "symbol": "W_Al", "level": "(+1/0)", "series": ["Capture at the levels of W_Al in α-Al₂O₃", "Capture at the (+1/0) level of W_Al in α-Al₂O₃, alone and with a neighbouring defect", "Capture at the (+1/0) level of defects on a site of Al in α-Al₂O₃", "Capture at the (+1/0) level of W on a cation's site, in several hosts"], "method": "Every value is calculated by DFT, and not measured, in our plane-wave PAW DFT code. Each is under its method's name: the screened hybrid HSE06; DD-r²SCAN, which is r²SCAN with a share of 1/ε∞ = 0.322 of unscreened exact exchange; the middle-range hybrid HISS; or plain r²SCAN, whose gap is too narrow. The cell has 190 sites, on r²SCAN's lattice, with one mean-value k-point and smooth cutoffs centred on 510 eV (HSE06 and HISS) and 540 eV (DD-r²SCAN and r²SCAN). Each charge's start came from a search of many sites, shapes and spins in r²SCAN and HSE06. HSE06 relaxed those starts. To find two states that a downhill path joins, one charge's structure is then given the other charge and relaxed. Each method relaxed both states at those spins, and followed each along the line through the minima, with closed shells kept unpolarised. Lower electronic states were searched for at both minima's structures, and not at the other points. The points take a looser SCF tolerance than the default, which moved a test's energy by under 0.2 meV. Where the carrier leaves its orbital on the defect, the difference of the two curves is extended as a straight line. Levels have Kumagai and Oba's correction (Phys. Rev. B 89, 195205), and count from that method's own band edges. The ions beyond the cell are added, as a second vibration that a point charge displaces, to the relaxation energies, Huang–Rhys factors, light, barriers and cross-sections. Cross-sections follow Alkauskas, Yan and Van de Walle (Phys. Rev. B 90, 075202), on each method's anharmonic curves. All take HSE06's electron–phonon coupling with the bands within 26 meV of the edge, uncorrected for the cell's charge, and a point charge's Sommerfeld factor at HSE06's harmonic mean mass. That analysis is by our own code. There is no spin–orbit coupling, dispersion term, vibrational entropy or narrowing of the gap by vibrations.", "lab_check": {"result": "This kind missed most of the marks that were set before it was compared with measurements. Only its levels passed. The figures are HSE06's, mostly for Si, Ge and GaN, and no gate oxide or silicon nitride was checked.", "levels": "Passed in HSE06 and DD-r²SCAN, and missed in the other two. 55 of 57 were found, and missed by 0.13 eV on average (10% of the gap), and by up to 0.67. DD-r²SCAN's missed by 0.13, HISS's by 0.18 and r²SCAN's by 0.28. Differences within a host missed by 0.14 eV, which is 90% of their mean size, though those over 0.2 eV had the right sign in 93% of pairs. The only three in oxides (Ga₂O₃ and ZnO) were all about 0.4 eV too shallow (34 to 71% of their depth). HSE06's gaps of GaN and AlN are 8% too narrow, and the other hybrids' 5 to 16% too wide. Oxides' gaps may be further off.", "relaxation_energies": "Missed. 20 were too large by 0.17 eV on average (53% of the measured mean), as an offset and not a factor, and the other hybrids' were larger still. In GaN about 0.07 eV of that comes from how the measured ones are defined. Changes within a host were good to 28%, and those over 0.1 eV had the right sign in 96% of pairs. Ten phonon energies were 37% too low, largely as they leave out the ions beyond the cell.", "light": "Missed. All 16 energies were too low, by 0.45 eV on average (17%; DD-r²SCAN's missed by 12% and HISS's by 11%) and by up to 1.3 in ZnO, though changes over 0.2 eV within a host all had the right sign. Ten widths in GaN were within 11% on average, but their order was unreliable.", "cross_sections": "Missed badly. 30 of 44 got a value. The 16 that release under three times their relaxation energy were off by a median factor of 10, and by up to 10⁵. The other 14 were off by a median factor of about 6,000, and by up to 10¹⁰ or more, nearly all too low, as were all 7 at attractive centres.", "barriers": "Missed. The cross-sections' own had a value for only 11, which missed by 0.02 eV on average, or as much as their size. Of the 16 classical barriers on the curves, 8 were under 0.1 eV, and the rest were 0.12 to 2.3 eV. So a high barrier or a small cross-section here doesn't show that the real capture is slow."}, "known_error": "A random sample, of 69 levels of 25 defects, was repeated in HSE06 in a cell about twice as large, at one k-point. In gaps over 2 eV the levels moved by 0.3% of the gap on average, the relaxation energies by 1.5% of their mean and the barriers by 5% of theirs. In narrower gaps those were 1.3%, 7% and 27%, the last mostly in a few cases. Cross-sections typically moved under twofold, but at worst by over 10⁵ (in Ge). By the later, fuller set of those repeats, about one in nine distances between the minima, and one in seven Huang–Rhys factors, moved by 10% or more. Searching 26 crossings in all coordinates changed their barriers by about 20% of their mean, and lowered 5 by over 0.1 eV. In a small cell, VASP's HSE06 repeated 172 sums of the two relaxation energies to 0.3% of their mean in the wider gaps, and to 0.5% in the narrower. In one more it ended in another electronic state, and was 55% higher. A barrier that rests on an extended curve is rough. Searching 47 defects again, with three times the random moves, found a state that was over 0.1 eV lower at 5 of their 154 stable charges (3%), all in oxides.", "definitions": "Q is the mass-weighted distance along the straight line from the higher charge's minimum (x = 0) to the lower's (x = 1). A charge's relaxation energy is its energy at the other's structure above its own minimum. Its phonon energy is from the cell's curvature along Q about that minimum, and its Huang–Rhys factor counts the phonons in its relaxation. A barrier on the curves is the least classical energy at which the two states meet, with the carrier at its band's edge. Tunnelling or a crossing off the line can make a real activation energy far lower, and a repulsive centre's field adds to it. Marcus's is (released − λ)²/4λ, for the mean relaxation energy λ, where the two are within twofold. A capture is inverted if it releases more than the final charge's relaxation energy. Light's energies are vertical ones, between the level and that band's edge. They're given where they lie in the gap and both charges keep the carrier on the defect, and don't show that it glows. A width is at half height, for a Gaussian. It takes one vibration along the line for all those in the cell, and so is narrower than they would give wherever soft and stiff ones both take part. A cross-section is for direct capture by many phonons alone, into one final structure, and is the coefficient over √(3kT/m), with the density-of-states mass. It leaves out capture through excited or hydrogen-like states, other vibrations, Auger capture and light, so a real one can be far larger. The carrier is taken to be in its band, though many oxides trap holes by themselves. A host's atom between the sites, with an empty site beside it, has sometimes just swung aside by about 1 Å, with its bonds whole. A small v is a vacancy.", "band_gap_eV": {"HSE06": 8.11, "DD-r²SCAN": 10.15, "HISS": 9.45, "r²SCAN": 7.15}, "level_above_valence_band_eV": {"HSE06": 4.29, "DD-r²SCAN": 5.18, "HISS": 4.87, "r²SCAN": 3.57}, "distance_between_the_minima_u½Å": {"HSE06": 0.92, "DD-r²SCAN": 0.93, "HISS": 1.01, "r²SCAN": 0.9}, "longest_move_of_an_atom_Å": {"HSE06": 0.08, "DD-r²SCAN": 0.08, "HISS": 0.09, "r²SCAN": 0.07}, "part_of_each_relaxation_energy_from_ions_beyond_the_cell_eV": 0.39, "states": [{"charge": 1, "net_spin_μB": 2, "structure_in_HSE06": "One W lies on a 6-fold site of Al, with 6 O at 1.97 to 2.04 Å.", "relaxation_energy_eV": {"HSE06": 1.1, "DD-r²SCAN": 1.15, "HISS": 1.16, "r²SCAN": 1.07}, "phonon_energy_meV": {"HSE06": 84, "DD-r²SCAN": 86, "HISS": 81, "r²SCAN": 84}, "Huang_Rhys_factor": {"HSE06": 12.0, "DD-r²SCAN": 12.0, "HISS": 13.0, "r²SCAN": 12.0}}, {"charge": 0, "net_spin_μB": 3, "structure_in_HSE06": "One W lies on a 6-fold site of Al, with 6 O at 2.04 to 2.08 Å.", "relaxation_energy_eV": {"HSE06": 1.11, "DD-r²SCAN": 1.17, "HISS": 1.22, "r²SCAN": 1.08}, "phonon_energy_meV": {"HSE06": 83, "DD-r²SCAN": 86, "HISS": 81, "r²SCAN": 83}, "Huang_Rhys_factor": {"HSE06": 12.0, "DD-r²SCAN": 13.0, "HISS": 14.0, "r²SCAN": 12.0}}], "electron_capture": {"reaction": "W_Al(+1) + e⁻ → W_Al(0)", "centre": "attractive", "energy_released_eV": {"HSE06": 3.82, "DD-r²SCAN": 4.97, "HISS": 4.58, "r²SCAN": 3.58}, "barrier_on_the_curves_eV": {"DD-r²SCAN": "over 2.5"}, "Marcus's_barrier_eV": {"HSE06": 1.67, "DD-r²SCAN": "over 2.5", "HISS": 2.41, "r²SCAN": 1.46}, "emitted_light_eV": {"HSE06": 2.71, "DD-r²SCAN": 3.81, "HISS": 3.36, "r²SCAN": 2.5}, "its_width_at_0_K_eV": {"HSE06": 0.76, "DD-r²SCAN": 0.78, "HISS": 0.79, "r²SCAN": 0.75}, "absorbed_light_that_frees_the_carrier_eV": {"HSE06": 4.92, "DD-r²SCAN": 6.13, "HISS": 5.74, "r²SCAN": 4.65}, "doubts_on_the_cross_section": "In HSE06 the capture releases over three times its relaxation energy, where one vibration gives far too little, and other routes usually take over. The coupling along the line is very weak, as it is where symmetry forbids it, so other vibrations, or a band just past the edge, may carry the capture. An attractive centre often captures much faster through its hydrogen-like states.", "direct_multiphonon_cross_section_at_300_K_cm²": {"HSE06": "under 1e-24", "DD-r²SCAN": "under 1e-24", "HISS": "under 1e-24", "r²SCAN": "under 1e-24"}, "in_HSE06": {"coupling_eV_per_u½Å": 0.0013, "coupling_taken_at": "W_Al(0)", "Sommerfeld_factor_at_300_K": 10.0}}, "hole_capture": {"reaction": "W_Al(0) + h⁺ → W_Al(+1)", "centre": "neutral", "energy_released_eV": {"HSE06": 4.29, "DD-r²SCAN": 5.18, "HISS": 4.87, "r²SCAN": 3.57}, "barrier_rests_on_an_extended_curve_in": "HISS", "barrier_on_the_curves_eV": {"DD-r²SCAN": "over 2.5", "HISS": "over 2.5"}, "Marcus's_barrier_eV": {"HSE06": 2.3, "DD-r²SCAN": "over 2.5", "HISS": "over 2.5", "r²SCAN": 1.44}, "emitted_light_eV": {"HSE06": 3.19, "DD-r²SCAN": 4.02, "HISS": 3.71, "r²SCAN": 2.5}, "its_width_at_0_K_eV": {"HSE06": 0.74, "DD-r²SCAN": 0.77, "HISS": 0.74, "r²SCAN": 0.73}, "absorbed_light_that_frees_the_carrier_eV": {"HSE06": 5.41, "DD-r²SCAN": 6.34, "HISS": 6.09, "r²SCAN": 4.65}, "doubts_on_the_cross_section": "In HSE06 the capture releases over three times its relaxation energy, where one vibration gives far too little, and other routes usually take over.", "direct_multiphonon_cross_section_at_300_K_cm²": {"HSE06": "under 1e-24", "DD-r²SCAN": "under 1e-24", "HISS": "under 1e-24", "r²SCAN": 7.8e-24}, "in_HSE06": {"coupling_eV_per_u½Å": 0.02, "coupling_taken_at": "W_Al(+1)", "Sommerfeld_factor_at_300_K": 1.0}}, "agreement_between_methods": {"the_level_lies": {"in the gap's upper half": "HSE06, DD-r²SCAN and HISS", "in the gap's lower half": "r²SCAN"}, "the_lower_barrier_on_the_curves_is": {"the electron's": "HSE06, HISS and r²SCAN", "neither, within 0.05 eV or both too high": "DD-r²SCAN"}, "the_electron's_capture_is": {"inverted": "HSE06, DD-r²SCAN, HISS and r²SCAN"}, "the_hole's_capture_is": {"inverted": "HSE06, DD-r²SCAN, HISS and r²SCAN"}, "range_of_λ_among_the_hybrids_as_percent_of_its_mean": 7}, "atoms_in_HSE06": {"orbital_that_takes_the_carrier": "By Löwdin's projections at x = 0.5 and one k-point, which can make like atoms differ, it has 78% on W1 (mostly d), and 0% on the half of the atoms that is furthest from the defect.", "bonds_and_near_distances_that_change_most_Å_from_+1_to_0": ["O1–W1 1.967 → 2.041", "O2–W1 1.970 → 2.041", "O1–Al1 2.035 → 1.969", "Al2–O2 2.030 → 1.969", "O1–Al3 1.946 → 1.886", "O3–W1 1.983 → 2.041"], "columns": "atom | place at x = 0, in Å from the defect's middle | move to x = 1, in Å | moments at x = 0 and 1, in μB | Bader charges likewise", "nearest_atoms": ["W1 | 0.00 0.00 0.00 | 0.00 0.00 -0.01 | 1.48 2.23 | 2.48 1.98", "O1 | 1.75 -0.09 0.89 | 0.07 -0.03 0.01 | 0.07 0.09 | -1.56 -1.63", "O2 | -0.97 -1.47 0.89 | -0.06 -0.05 0.01 | 0.07 0.09 | -1.56 -1.63", "O3 | -0.80 1.58 0.90 | -0.02 0.07 0.00 | 0.08 0.09 | -1.57 -1.63", "O4 | 0.72 1.31 -1.37 | 0.02 0.04 -0.03 | 0.04 0.07 | -1.59 -1.63", "O5 | -1.50 -0.03 -1.37 | -0.04 -0.01 -0.03 | 0.04 0.07 | -1.59 -1.63", "O6 | 0.78 -1.29 -1.38 | 0.02 -0.03 -0.02 | 0.05 0.07 | -1.59 -1.63", "Al1 | 2.45 -1.42 -0.49 | -0.02 0.02 0.01 | 0.02 0.03 | 2.59 2.59", "Al3 | 2.41 -1.38 2.19 | 0.00 0.01 -0.01 | 0.01 0.01 | 2.59 2.59"]}, "curves_in_HSE06": {"columns": "x | Q in u½Å | the cell's energy in eV above its own minimum, of W_Al(+1) | of W_Al(0). Brackets mark a point that the curve leaves out, as one charge's electrons are changing their state there or before it, and a dash one that wasn't obtained.", "points": ["-1.86 | -1.72 | 2.605 | 6.000", "-1.37 | -1.27 | 1.404 | 4.112", "-0.91 | -0.84 | 0.604 | 2.636", "-0.44 | -0.41 | 0.143 | 1.501", "0.00 | 0.00 | 0.000 | 0.717", "0.25 | 0.23 | 0.045 | 0.402", "0.50 | 0.46 | 0.178 | 0.178", "0.75 | 0.69 | 0.399 | 0.044", "1.00 | 0.92 | 0.705 | 0.000", "1.44 | 1.33 | 1.456 | 0.139", "1.93 | 1.78 | 2.559 | 0.597", "2.42 | 2.23 | 3.997 | 1.397", "2.94 | 2.72 | 5.836 | 2.597"]}, "host_crystal": {"primitive_cell_Å": ["-4.7596 0.0000 0.0000", "2.3798 -4.1219 0.0000", "-2.3798 1.3740 4.3321"], "supercell_matrix": [[-2, -3, -1], [0, 2, -1], [3, 0, -1]], "nearest_image_Å": 12.7, "means_over_directions_in_r²SCAN": {"optical_permittivity": 3.1, "static_permittivity": 10.1, "mean_longitudinal_optical_phonon_meV": 108}, "masses_of_one_band_and_valley_in_HSE06": {"electron": {"density_of_states": 0.38, "harmonic_mean": 0.38}, "hole": {"density_of_states": 2.1, "harmonic_mean": 0.9}}}, "run_times": ["HSE06 relaxation and search for lower electronic states in our DFT code, 3 runs (190 atoms): 20 to 58 s each on one H100.", "HSE06 in our DFT code: both charges' relaxations, the points of both curves, and the searches for lower electronic states (190 atoms): 218 s on one H100.", "HSE06 relaxation of the perfect supercell, and band edges in the primitive cell, in our DFT code (190 atoms): 22 s on one H200.", "HSE06 electron–phonon couplings with the band edges in our DFT code (190 atoms): 132 s on one H100.", "DD-r²SCAN in our DFT code: both charges' relaxations, the points of both curves, and the searches for lower electronic states (190 atoms): 312 s on one H100.", "DD-r²SCAN relaxation of the perfect supercell, and band edges in the primitive cell, in our DFT code (190 atoms): 14 s on one H200.", "HISS in our DFT code: both charges' relaxations, the points of both curves, and the searches for lower electronic states (190 atoms): 300 s on one H100.", "HISS relaxation of the perfect supercell, and band edges in the primitive cell, in our DFT code (190 atoms): 28 s on one H200.", "r²SCAN in our DFT code: both charges' relaxations, the points of both curves, and the searches for lower electronic states (190 atoms): 881 s on 32 vCPUs (AMD EPYC 9755).", "r²SCAN relaxation of the perfect supercell, and band edges in the primitive cell, in our DFT code (190 atoms): 12 s on 32 vCPUs (AMD EPYC)."]}